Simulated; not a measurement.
{"formula": "Y2MgIr3Si4", "space_group": "P-4m2", "property": "Mössbauer parameters", "of": {"nucleus": "193Ir"}, "method": {"name": "r²SCAN", "program": "dft", "known_error": "These runs use's own PAW data, which differ from the ground state's."}, "notes": ["Spin–orbit coupling is left out, which can move the gradients at and beside Ir. In our tests it moved some heavy elements' by next to nothing, and Bi's in Bi₂Se₃ by over half."], "values": {"sites": {"Ir1": {"isomer_shift_mm_per_s": 0.13, "quadrupole_splitting_mm_per_s": -1.5, "Vzz_1e21_V_per_m2": -9.73, "asymmetry": 0, "Vzz_axis": "along c"}, "Ir2": {"isomer_shift_mm_per_s": 1.33, "quadrupole_splitting_mm_per_s": 0.41, "Vzz_1e21_V_per_m2": 2.5, "asymmetry": 0.6, "Vzz_axis": "along c (towards a neighbouring Si)"}}, "mean_isomer_shift_mm_per_s": 0.93}, "structure": {"cell": {"a": 4.109, "c": 10.194}, "sites": [["Y", "2g", 0, 0.5, 0.2603], ["Mg", "1a", 0, 0, 0], ["Ir", "1b", 0.5, 0.5, 0], ["Ir", "2g", 0, 0.5, 0.6221], ["Si", "1c", 0.5, 0.5, 0.5], ["Si", "1d", 0, 0, 0.5], ["Si", "2g", 0, 0.5, 0.8529]], "relaxed_in": "r²SCAN", "starting_structure": "a calculated one from the Alexandria database"}, "ground_state": {"method": "r²SCAN", "program": "dft", "energy_above_hull_meV_per_atom": 72, "magnetic_order": "none"}, "notes_on_the_results": {"notes": ["The parameters are for atoms at rest. Velocities are for the γ ray of 73 keV. The splitting has the sign of eQVzz, for the ground level's tabulated quadrupole moment Q of +751 mb (Stone, IAEA, INDC(NDS)-0833, 2021). A site's number counts its element's sites in the structure's order.", "By Löwdin's projections in the DFT code, Ir1's d orbitals hold 8.22 electrons, and dxy + dx²−y² − (dxz + dyz)/2 − dz² is +0.05, with z along the axis of Vzz; Ir2's d orbitals hold 8.17 electrons, and dxy + dx²−y² − (dxz + dyz)/2 − dz² is −0.01, with z along the axis of Vzz. These counts move charge from anions to cations, so they compare only between sites with like neighbours, and to about 0.03 electron. A positive imbalance makes Vzz more positive, but uneven p orbitals, which aren't counted, often outweigh it.", "The isomer shift is against Ir metal, from the density at the nucleus by a straight line that is fitted to the measured shifts of 7 sites. So few sites make the known error itself unsure, and five of them are complex ions, which we calculated in salts of our own choice."]}, "run_times": {"this_property": ["r²SCAN single point with electric field gradients (10 atoms, 2,312 k-points): 54 s on 4 vCPUs (Intel Xeon).", "r²SCAN single point with electric field gradients on a coarser k-mesh as a check (10 atoms, 1,152 k-points): 2.0 min on 4 vCPUs (Intel Xeon).", "r²SCAN single point (10 atoms, 576 k-points): 37 s on 4 vCPUs (AMD EPYC).", "Together these used 14 vCPU-minutes."]}}